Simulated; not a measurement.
{"formula": "La6AuIn3", "space_group": "Pnnm", "property": "Bader charges", "method": {"name": "r²SCAN, with Bader's analysis of the density", "program": "our DFT code", "known_error": "In our tests on over 100 crystals, our DFT code's and VASP's mean charges of an element differed by 0.01 e in the median, and by about 0.3 e at most, in perchlorates, where our DFT code's match a calculation with all the electrons."}, "notes": ["A Bader charge is not an oxidation state: in a salt it's usually smaller, and in an alloy it also counts how the atoms share the space.", "Our own script averages the atoms' charges, and gives any maximum of the density on a bond between two like atoms of a non-metal or metalloid to those atoms.", "Electrons between the atoms, as in an electride, count as an atom's unless the density has a maximum there.", "The values leave out spin–orbit coupling."], "values": {"mean_charges_e": {"La": 1.15, "Au": -1.98, "In": -1.63}, "mean_basin_volumes_Å3": {"La": 27.6, "Au": 34.0, "In": 42.0}}, "structure": {"cell": {"a": 9.734, "b": 11.862, "c": 5.635}, "sites": [["La", "4g", -0.0001, 0.2395, 0], ["La", "4g", 0.3298, 0.9481, 0], ["La", "4g", 0.3372, 0.559, 0], ["Au", "2a", 0, 0, 0], ["In", "2c", 0, 0.5, 0], ["In", "4g", 0.3334, 0.2514, 0]], "relaxed_in": "r²SCAN", "starting_structure": "a calculated one from the Alexandria database"}, "ground_state": {"method": "r²SCAN", "program": "our DFT code", "energy_above_hull_meV_per_atom": 84, "magnetic_order": "none"}, "run_times": {"this_property": ["Our DFT code, r²SCAN single point with Bader charges (20 atoms, 144 k-points): 41 s on 16 vCPUs (Intel Xeon)."]}}